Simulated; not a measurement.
{"formula": "KMgBO3", "space_group": "P2_13", "property": "Seebeck coefficient against doping and temperature", "of": {"carriers": "holes"}, "method": {"name": "Boltzmann equation at a constant relaxation time, on r²SCAN's bands with spin–orbit coupling", "program": "The DFT code and BoltzTraP2 26.3.1", "known_error": "In our only tests with gaps over 1 eV in r²SCAN, on three oxides and TiCoSb, whose gaps reach 2.2 eV, it fell short of all 14 measured coefficients, typically by a third."}, "notes": ["BoltzTraP2 interpolated the bands from 50 k-points that symmetry leaves distinct, and misses further points near the edges by about 2 meV.", "Each mass is that of one parabolic band with as many holes and the same conductivity or Seebeck coefficient.", "While one sign of carrier conducts, the coefficient depends on how the relaxation time changes with energy, and not on its length. The second set of values has scattering in proportion to the density of states, which in doped crystals missed measurements by more, nearly always falling short, and sometimes had the wrong sign.", "Doping only moves the Fermi level in the static crystal's bands, which is crude at 10²¹ per cm³. Phonon drag and polarons are left out, and whether the crystal can be so doped or so heated isn't calculated.", "The remaining notes are on the crystal's structure and ground state.", "The gap in r²SCAN is typically 20 to 30% too narrow, by our tests."], "caution": "Some of these results are doubtful; see the notes after them.", "structure": {"cell": {"a": 6.813}, "sites": [["K", "4a", 0.1152, 0.1152, 0.1152], ["Mg", "4a", 0.3939, 0.3939, 0.3939], ["B", "4a", 0.8444, 0.8444, 0.8444], ["O", "12b", 0.0047, 0.3345, 0.7891]], "relaxed_in": "r²SCAN", "starting_structure": "a measured one from the Crystallography Open Database"}, "values": {"net_doping_per_cm3": [1e+18, 1e+19, 1e+20, 1e+21], "seebeck_coefficient_microvolt_per_K": {"300 K": [791, 593, 394, 190], "600 K": [816, 617, 418, 216], "900 K": [833, 634, 435, 234]}, "seebeck_coefficient_with_scattering_by_density_of_states_microvolt_per_K": {"300 K": [800, 601, 402, 196], "600 K": [824, 626, 427, 224], "900 K": [847, 648, 450, 250]}, "conductivity_over_relaxation_time_1e18_per_ohm_m_s": {"300 K": [0.0045, 0.045, 0.45, 4.3], "600 K": [0.0035, 0.035, 0.35, 3.3], "900 K": [0.0027, 0.027, 0.27, 2.6]}, "fermi_level_below_the_valence_band_top_eV": {"300 K": [-0.2, -0.14, -0.08, -0.01], "600 K": [-0.42, -0.3, -0.18, -0.06], "900 K": [-0.66, -0.48, -0.3, -0.11]}, "conductivity_mass_in_electron_masses": {"300 K": [6.3, 6.3, 6.3, 6.5], "600 K": [8.1, 8.1, 8.2, 8.5], "900 K": [10, 10, 10, 11]}, "seebeck_mass_in_electron_masses": {"300 K": [10, 10, 9.9, 8.8], "600 K": [6.1, 6.1, 6.0, 5.5], "900 K": [4.6, 4.6, 4.6, 4.3]}, "highest_power_factor_over_relaxation_time_1e10_W_per_m_K2_s": {"300 K": 16, "600 K": 15, "900 K": 14}, "doping_at_that_power_factor_per_cm3": {"300 K": 1e+21, "600 K": 1e+21, "900 K": 1e+21}, "seebeck_coefficient_at_that_power_factor_microvolt_per_K": {"300 K": 190, "600 K": 216, "900 K": 234}, "gap_of_these_bands_eV": 5.13}, "ground_state": {"method": "r²SCAN", "program": "dft", "energy_above_hull_meV_per_atom": 1, "magnetic_order": "none"}, "notes_on_the_results": {"notes": ["The holes are so heavy that they may hop rather than move in bands, which the calculation assumes.", "The bands have a gap of 5.13 eV, against a gap of 5.14 eV without spin–orbit coupling.", "Within 0.3 eV of their top, the valence bands have maxima at a point near k = (0.28, 0.18, 0.05) (one valley), at X (3 valleys, 0.03 eV lower), at R (one valley, shared by 2 bands, 0.16 eV lower) and at Γ (one valley, 0.17 eV lower). Here k is in the reciprocal axes of the conventional cell. Valleys with a barrier of under 15 meV between them count as one.", "The highest power factor is sought among the dopings of 10¹⁷ to 10²¹ per cm³ that give the coefficient the carriers' own sign, and leave the Fermi level within 0.5 eV of the gap. At 300, 600 and 900 K it is still rising at one of those limits."]}, "run_times": {"this_property": ["r²SCAN+SOC single point with band energies, 3 runs (24 atoms, 32 k-points): from 12 s (bands at 7 k-points) to 42 s (bands at 56 k-points) on 16 vCPUs (AMD EPYC), summing to 68 s.", "BoltzTraP2, band interpolation and Boltzmann transport (24 atoms, 38 bands, 50 irreducible k-points): 7 s on 4 vCPUs (Intel Xeon).", "BoltzTraP2, band interpolation and search for valleys (24 atoms, 38 bands, 50 irreducible k-points): 3 s on 4 vCPUs (Intel Xeon).", "Together these used 19 vCPU-minutes."]}}